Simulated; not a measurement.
{"formula": "K2Y2ZrSe6", "space_group": "C2/m", "property": "band gap under pressure", "method": {"name": "r²SCAN+rVV10, from cells of slightly less and more volume with the shape and atoms relaxed, at 0 K", "program": "dft", "known_error": "In our tests of r²SCAN on nine mostly stiff crystals without moments, the gap's dE/d ln V was on average 1.0 eV from the measured one and its dE/dP 7 meV per GPa, though a soft crystal's error per GPa can be many times that."}, "notes": ["The remaining notes are on the crystal's structure and ground state.", "The gap in r²SCAN+rVV10 is typically 20 to 30% too narrow, by our tests."], "caution": "Some of these results are doubtful; see the notes after them.", "values": {"gap_slope_with_pressure_meV_per_GPa": -55.1, "gap_slope_with_log_volume_eV": 1.83, "least_direct_gap_slope_with_log_volume_eV": 0.6, "hydrostatic_bulk_modulus_GPa": 33.2}, "structure": {"cell": {"a": 7.032, "b": 12.095, "c": 8.05, "beta": 107.37}, "sites": [["K", "4g", 0, 0.1706, 0], ["Y", "4h", 0, 0.3331, 0.5], ["Zr", "2c", 0, 0, 0.5], ["Se", "4i", 0.2487, 0, 0.2982], ["Se", "8j", 0.2296, 0.1586, 0.7033]], "relaxed_in": "r²SCAN+rVV10", "starting_structure": "a calculated one from the Alexandria database"}, "ground_state": {"method": "r²SCAN+rVV10", "program": "dft", "energy_above_hull_meV_per_atom": 12, "band_gap_eV": 1.73, "magnetic_order": "none"}, "notes_on_the_results": {"notes": ["With 2% less and more volume (steps of 0.02 in ln V), and the shape and atoms relaxed, the pressure changes by +0.70 and −0.63 GPa, which is a bulk modulus of 33.2 GPa. Each 1% of volume changes a by 0.24%, b by 0.22% and c by 0.49%, and the angles too.", "The r²SCAN+rVV10 gap changes by −37 meV when squeezed and by +36 meV when stretched, so dE/d ln V is 1.83 eV and dE/dP is −55.1 meV per GPa.", "The least direct gap changes by −12 meV when squeezed and by +12 meV when stretched, so its dE/d ln V is 0.60 eV and its dE/dP is −18.0 meV per GPa.", "A slope of under 1 eV in the volume is within the method's error, so even its sign is unsure."]}, "run_times": {"this_property": ["r²SCAN+rVV10 relaxation in a fixed cell, 7 runs (11 atoms, 108 k-points): from 6 s (1 step) to 28 s (3 steps) on 16 vCPUs, summing to 2.1 min.", "r²SCAN+rVV10 single point with band energies, 3 runs (11 atoms, 30 k-points, bands at 57 k-points): 5 to 19 s each on 16 vCPUs, summing to 34 s.", "Together these used 42 vCPU-minutes."]}}